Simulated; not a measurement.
{"formula": "CdTcO4I", "space_group": "C2/m", "property": "orbital make-up of the electronic states", "method": {"name": "r²SCAN, with Löwdin's projections of the states", "program": "our DFT code", "known_error": "In our tests on 61 crystals, our DFT code and VASP agreed within 0.05 eV on a centre and 1 point on a share nine times in ten, but another choice of orbitals often changes a share by 10 to 60% of itself, and typically moves a centre by 0.1 eV, or by 0.3 for an early metal's d and 0.7 for a metal's p."}, "notes": ["Our DFT code projects the states on free atoms' orbitals, made orthogonal by Löwdin's method, and our own script averages over energy, so counts and shares are approximate.", "A shell's centre is the mean energy of the middle 80% of its filled states, over all its element's atoms, and its marks are the means around their 10% and 90% points. Its count includes its share of the bonds, so a formally empty shell has one too.", "What a shell has below the lowest energy that is counted, as in the 2s bands of N, O and F, is left out, so its count can be short.", "In our tests against measurement (in arXiv:1505.05245 and arXiv:2007.11150), r²SCAN put the d states of Zn and Cd 1.6 to 3.2 eV too high.", "Energies are from the valence-band top, and states are counted down to −12 eV, or −17 for Cd 4d. A shell may have gaps between its marks, so its centre is a mean and needn't be a level. Weight in a distant band can pull a mark far out, and the centre too.", "The shares of the highest filled and the lowest empty state are means over any states that are degenerate with them. Those within 0.3 eV can differ, since a flatter band nearby can outweigh that state.", "The rest of the states lies in shells that aren't named, such as most elements' outer s, or in no orbital, as between the atoms. Most metals' empty p shells aren't projected on, so their neighbours' counts and shares take in part of that weight.", "These states are calculated without spin–orbit coupling, which would split I 5p.", "The remaining notes are on the crystal's structure and ground state.", "The gap of an oxide of Zn, Cd, In or tetravalent Sn in r²SCAN is often half the real one."], "values": {"filled_shells": {"Cd 4d": {"electrons_per_atom": 9.9, "centre_eV": -7.77, "lower_mark_eV": -8.2, "upper_mark_eV": -6.5}, "Tc 4d": {"electrons_per_atom": 4.2, "centre_eV": -6.27, "lower_mark_eV": -7.4, "upper_mark_eV": -5.6}, "O 2p": {"electrons_per_atom": 4.7, "centre_eV": -4.03, "lower_mark_eV": -6.8, "upper_mark_eV": -2.5}, "I 5p": {"electrons_per_atom": 5.5, "centre_eV": -1.23, "lower_mark_eV": -3.0, "upper_mark_eV": -0.3}}, "shares_within_0.3_eV_of_the_valence_band_top_percent": {"I 5p": 96, "O 2p": 2, "Tc 4d": 1, "the rest": 1}, "shares_within_0.3_eV_of_the_conduction_band_bottom_percent": {"Tc 4d": 47, "O 2p": 47, "I 5p": 1, "the rest": 4}, "shares_of_the_highest_filled_state_percent": {"I 5p": 98, "Tc 4d": 1, "the rest": 1}, "shares_of_the_lowest_empty_state_percent": {"Tc 4d": 48, "O 2p": 43, "I 5p": 1, "the rest": 8}}, "structure": {"cell": {"a": 9.894, "b": 7.362, "c": 10.096, "beta": 119.28}, "sites": [["Cd", "4i", 0.0325, 0, 0.2062], ["Tc", "4i", 0.2856, 0, 0.6547], ["O", "4i", 0.1297, 0, 0.686], ["O", "4i", 0.2213, 0, 0.463], ["O", "8j", 0.102, 0.3121, 0.2654], ["I", "4i", 0.2375, 0, 0.0832]], "relaxed_in": "r²SCAN", "starting_structure": "a calculated one from the Alexandria database"}, "ground_state": {"method": "r²SCAN", "program": "our DFT code", "energy_above_hull_meV_per_atom": 10, "magnetic_order": "none"}, "run_times": {"this_property": ["Our DFT code, r²SCAN single point with density of states (14 atoms, 5×5×5 k-mesh, 10×10×10 k-mesh for the density of states): 1.7 min on 16 vCPUs (Intel Xeon)."]}}